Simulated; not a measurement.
{"formula": "AlP", "space_group": "F-43m", "property": "the elastic constants, and the bulk, shear and Young's moduli", "method": {"name": "small strains, starting from the crystal as relaxed in BLYP", "program": "our DFT code", "run_in": "BLYP", "as_run": ["Our DFT code strained the relaxed crystal, in BLYP."], "in_general": "The cell is strained slightly along each independent direction, its atoms are relaxed, and the elastic constants are read from the stresses, in the ground state's own method and magnetic order. The moduli are Hill's means for a dense polycrystal at 0 K. They say how a perfect crystal gives at first, and nothing of when it yields or breaks. Our DFT code, VASP or ABINIT gives the forces and stresses, and our own scripts fit the constants to them. Outside our DFT code they also relax the atoms, and they correct VASP's stress for its cutoff."}, "notes": ["Our DFT code strained the relaxed crystal, in BLYP."], "values": {"bulk_modulus_in_GPa": 75, "shear_modulus_in_GPa": 50, "Young's_modulus_in_GPa": 122}, "structure": {"cell": {"a": 5.562}, "sites": [["Al", "4a", 0, 0, 0], ["P", "4c", 0.25, 0.25, 0.25]], "relaxed_in": "BLYP", "starting_structure": "a measured one from the Crystallography Open Database"}, "notes_on_the_results": {"notes": ["Elastic constants in GPa (atoms relaxed under strains of about 1%): C₁₁ = 122, C₁₂ = 51.8, C₄₄ = 63.0.", "A polycrystal, by Hill's mean: bulk modulus 75.2 GPa, shear modulus 49.8 GPa, Young's modulus 122 GPa, Poisson's ratio 0.23."]}, "run_times": {"this_calculation": ["Our DFT code, BLYP relaxation in a fixed cell for the elastic constants, 2 runs (2 atoms, 432 k-points, 3 steps): 3 s each on 4 vCPUs (Intel Xeon)."]}}